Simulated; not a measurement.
{"formula": "MgHgTe2", "space_group": "C2/c", "property": "effective masses", "method": {"name": "r²SCAN+rVV10 without spin–orbit coupling or phonons, as the bare bands' conductivity masses, averaged over each edge's carriers at 300 K", "program": "The DFT code and BoltzTraP2 26.3.1", "known_error": "In our tests against HSE06 with spin–orbit coupling, r²SCAN's mean masses were 8% off for the electrons of 12 semiconductors and 13% off for the holes of nine, which were mostly too light."}, "notes": ["A carrier's mass is the harmonic mean over directions.", "The distance to the next band is the least at one k-point, among the states within 0.1 eV of the edge.", "Spin–orbit coupling on its heavy atoms can change the masses markedly.", "Coordinates of k are in the reciprocal axes of the conventional cell.", "The remaining notes are on the crystal's structure and ground state.", "The gap in r²SCAN+rVV10 is typically 20 to 30% too narrow, by our tests."], "caution": "The crystal's structure or ground state is in some doubt; see the notes after the results.", "structure": {"cell": {"a": 7.536, "b": 4.807, "c": 14.109, "beta": 99.34}, "sites": [["Mg", "4e", 0, 0.2328, 0.25], ["Hg", "4c", 0.25, 0.25, 0], ["Te", "8f", 0.1783, 0.1132, 0.6328]], "relaxed_in": "r²SCAN+rVV10", "starting_structure": "a calculated one from the Alexandria database"}, "values": {"electron_mass_mₑ": 0.45, "electron_masses_by_direction_mₑ": {"along c": 0.32, "along b": 0.55, "normal to the bc plane": 0.56}, "electron_density_of_states_mass_mₑ": 1.2, "effective_density_of_conduction_states_at_300_K_per_cm3": 3.2e+19, "conduction_bottom_at": "near k = (0.54, 0.43, −0.24)", "distance_to_the_next_conduction_band_eV": 0.04, "hole_mass_mₑ": 0.71, "hole_masses_by_direction_mₑ": {"at 15° from the normal to the bc plane": 0.48, "along b": 0.61, "at 15° from c": 2.1}, "hole_density_of_states_mass_mₑ": 1.5, "effective_density_of_valence_states_at_300_K_per_cm3": 4.5e+19, "valence_top_at": "near k = (0.05, 0, 0.33)", "distance_to_the_next_valence_band_eV": 0.0}, "ground_state": {"method": "r²SCAN+rVV10", "program": "dft", "energy_above_hull_meV_per_atom": 56, "magnetic_order": "none"}, "notes_on_the_results": {"notes": ["The remaining notes are on the crystal's structure and ground state.", "Another structure of this formula, one from Alexandria in space group R3m, lies 45 meV per atom below the crystal."]}, "run_times": {"this_property": ["r²SCAN+rVV10 single point with band energies, 3 runs (8 atoms, 36 k-points): from 9 s (bands at 2 k-points) to 20 s (bands at 64 k-points) on 4 vCPUs (AMD EPYC), summing to 44 s.", "r²SCAN+rVV10 single point with band energies, 4 runs (8 atoms, 36 k-points): from 14 s (bands at 255 k-points) to 20 s (bands at 320 k-points) on 16 vCPUs (AMD EPYC), summing to 70 s.", "BoltzTraP2, band interpolation and Boltzmann transport (8 atoms, 6 bands, 601 irreducible k-points): 41 s on 4 vCPUs (AMD EPYC).", "Together these used 24 vCPU-minutes."]}}